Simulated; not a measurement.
{"material": "amorphous Ta₆₄Hf₃₆ oxide", "nominal_atomic_percent": {"Hf": 10.84, "O": 69.88, "Ta": 19.28}, "how_its_cells_were_made": "The learned potential PET-MAD-S 1.6 cooled 6 melts of about 102 atoms (starting temperature 4400 to 4500 K) at 96 to 99 K/ps, with its pressure corrected to DFT's, to 45% of their starting temperature, and then to 300 K in a few ps. VASP, in r²SCAN+rVV10 without spin, then relaxed each glass's atoms and volume at 0 K. Springs kept the hot anions from pairing. So fast a quench leaves more disorder than a real glass has, and the composition may really crystallise or unmix.", "cell": "Number 4 of 6. One cell's values scatter about the glass's.", "atoms_in_the_cell": {"Hf": 11, "O": 67, "Ta": 18}, "structure": {"method": "A learned potential's quench, last relaxed in r²SCAN+rVV10 by our DFT code.", "cubic_cell_side_angstrom": 11.128, "positions_angstrom": {"Hf": [[8.18, 7.18, 9.02], [6.8, 5.27, 3.8], [7.36, 1.45, 6.7], [3.91, 7.0, 2.08], [0.55, 2.68, 10.78], [8.24, 10.55, 1.68], [1.71, 10.58, 10.66], [3.1, 8.99, 7.66], [9.83, 4.58, 2.24], [4.92, 9.39, 10.48], [1.19, 0.7, 7.54]], "O": [[5.32, 6.73, 3.59], [8.57, 3.42, 1.12], [1.24, 8.61, 4.2], [6.22, 7.65, 9.51], [9.72, 3.19, 9.83], [9.1, 1.3, 5.63], [1.76, 10.44, 5.86], [7.29, 1.98, 10.07], [8.05, 5.5, 10.09], [5.59, 2.71, 7.28], [0.56, 1.97, 4.3], [7.91, 4.75, 5.45], [9.2, 7.98, 7.22], [5.43, 5.28, 5.71], [4.71, 7.59, 0.39], [4.31, 2.14, 9.96], [8.35, 7.09, 4.71], [0.89, 0.83, 0.75], [6.17, 8.12, 5.68], [0.89, 8.96, 0.28], [11.1, 2.31, 7.13], [9.29, 3.3, 3.75], [8.89, 0.57, 8.18], [10.63, 6.03, 1.03], [4.41, 10.39, 8.68], [0.22, 5.1, 3.58], [9.14, 0.13, 11.1], [1.38, 8.05, 7.16], [6.92, 0.86, 2.26], [6.66, 10.31, 11.07], [11.04, 2.88, 1.65], [4.37, 2.22, 1.85], [10.37, 4.44, 6.12], [3.46, 8.12, 9.45], [3.76, 5.24, 10.34], [3.71, 8.88, 5.64], [1.83, 10.19, 8.68], [0.87, 4.0, 9.11], [6.4, 0.51, 8.24], [2.89, 6.29, 4.76], [8.18, 5.63, 2.52], [5.66, 5.1, 8.56], [9.28, 8.77, 1.49], [1.61, 11.0, 3.06], [8.1, 9.44, 8.93], [9.85, 7.76, 10.0], [10.89, 7.0, 5.38], [4.16, 6.99, 7.4], [6.11, 3.52, 3.36], [3.06, 1.33, 7.35], [5.97, 3.99, 0.15], [4.22, 0.35, 3.94], [3.69, 8.86, 2.96], [9.6, 9.43, 5.26], [7.28, 9.46, 3.18], [9.87, 5.72, 8.08], [1.88, 6.92, 2.23], [7.57, 6.18, 7.33], [9.8, 0.26, 2.67], [0.95, 1.18, 9.49], [6.34, 1.5, 5.03], [3.98, 5.0, 1.87], [10.87, 10.31, 7.24], [8.1, 3.28, 7.51], [7.49, 10.35, 6.19], [2.26, 3.3, 0.25], [3.52, 10.41, 0.2]], "Ta": [[9.26, 6.08, 6.19], [8.99, 9.95, 7.3], [10.21, 2.69, 5.19], [6.55, 4.47, 7.08], [7.72, 3.74, 10.71], [1.25, 6.59, 3.94], [4.62, 6.53, 9.42], [10.44, 3.88, 8.22], [4.62, 1.33, 8.39], [0.27, 1.14, 2.54], [4.08, 3.63, 0.6], [2.96, 10.12, 4.09], [4.59, 7.08, 5.5], [5.62, 1.68, 3.26], [0.35, 8.91, 5.89], [7.81, 0.2, 9.81], [7.71, 8.86, 4.83], [10.54, 7.83, 0.53]]}}, "density": {"method": "The volume that VASP's r²SCAN+rVV10 gave after the learned potential's quench.", "known_error": "It was 4% from the measured density (root mean square) in 45 oxide glasses and dense films.", "g_per_cm3": 7.58}, "thermal_conductivity": {"method": "Calculated by the harmonic theory of Allen and Feldman, in r²SCAN+rVV10 without spin, by our plane-wave PAW DFT code. That relaxed the cell's atoms again at its volume, to 0.003 eV/Å, and found its force constants by perturbation theory, at 500 eV and Γ. They were interpolated to 4×4×4 wavevectors, with the long-ranged forces of the Born charges. A mode's diffusivity sums its couplings to the others by the heat flux, and we gave that sum's delta function a Gaussian's standard deviation of 1.1 meV, which is four spacings of the lower half of the modes. The modes have Bose–Einstein statistics, and the structure is frozen at every temperature. Anharmonicity, the long free paths of sound waves, any electrons' heat and a film's interfaces are left out.", "known_error": "It usually reads low, and it failed its check on films. For about 55 bulk oxide glasses at room temperature, it gave a median 0.8 of the measured value, and 0.65 to 1.1 for eight in ten. About a quarter of those were measured as diffusivities, which we multiplied by our own heat capacities. For 19 oxide and nitride films the median was 0.8 too, but that range was 0.5 to 1.6, and it predicted the changes between one laboratory's films no better than assuming none. In–Zn and In–Ga–Zn oxides read 0.45 to 0.75, and no oxide of Hf or Zr could be checked. Other temperatures are nearly unchecked, and the cold values can be much lower still, as Si₃N₄'s was at 100 K.", "at_300_k_w_per_m_k": 0.658, "along_x_y_and_z_at_300_k_w_per_m_k": [0.693, 0.682, 0.599], "by_temperature_w_per_m_k": {"100 K": 0.348, "150 K": 0.463, "200 K": 0.548, "250 K": 0.611, "300 K": 0.658, "400 K": 0.72, "500 K": 0.756, "600 K": 0.779}}, "dielectric_response": {"method": "Perturbation theory in r²SCAN+rVV10 by our DFT code, on a shifted 2×2×2 mesh, with the ions' part from the harmonic modes at Γ. One soft mode can dominate that part in a cell.", "known_error": "These weren't themselves checked against measurements. In 356 oxide cells both constants were a median 2% above those of a method in VASP, whose static constant erred by about 25% against measured oxides. That one was 1.6 to 1.8 times too high for five of nine films with much La or Zr, and only 0.4 to 0.6 of the four highest measured constants, those of Nb₂O₅, SrTa₂O₆, LaLuO₃ and a bismuth borate.", "electronic_dielectric_constant": 4.01, "static_dielectric_constant": 15.1, "mean_born_charges_e": {"Hf": 5.23, "O": -2.41, "Ta": 5.77}}, "run_times": ["r²SCAN+rVV10 relaxation, perturbation theory with a field and Allen–Feldman sums in our DFT code (96 atoms): 615 s on 16 vCPUs (AMD EPYC)."]}